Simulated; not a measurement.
{"material": "amorphous SiO₂/largely crystalline HfO₂ with an oxide layer of 75% Tc and 25% Te", "family": "dipole layers between amorphous silica and largely crystalline hafnia", "design": {"dopant": "Te", "codopant": "Tc", "share": 75}, "added_cations_1e14_per_cm2": {"Tc": 5.44, "Te": 1.81}, "method": "Learned potentials made this structure. NEP89 quenched the two films, and PET-MAD relaxed them, and then, with every mass set to 25 u, melted the middle of the stack at 5000 K, held it at 3200 K for 4.5 ps, cooled it to 1400 K in 9 ps and then to 100 K, and relaxed it. r²SCAN at 500 eV (PAW, Γ point, dipole correction) then relaxed it for up to 12 steps, towards 0.12 eV/Å. Atoms tagged 0 stayed where the potentials put them, and those tagged 2 moved as one body. The undoped stacks' and crystalline oxides' values were calculated beforehand in the DFT code, with the same PAW files. A threshold shift is the vacuum step of a blank, which is the same stack with a layer of HfO₂, less this stack's. In trials with Tc alone, no chain of bonds joined the silica to the hafnia in 8 of 11 cells. The shift of such a cell is that of two separate faces with the oxide between them, and not of a bonded gate stack.", "check_against_measurements": "This method missed its check: for six elements, differences between mean shifts were 0.32 V off, where 0.25 was allowed and predicting no change gives 0.44. That supports a large change's direction, and not its size. The other quantities are unchecked. No measured shift was compared for Tc. No measured shift was compared for Te.", "limits": "There is no silicon channel, gate metal or fixed charge, and the layer was put at the interface by hand. The potentials have no explicit long-range electrostatics. PET-MAD's energies favour large dipoles more than r²SCAN's do, so it probably exaggerates differences between layers. The slab's free faces can set its gap. The melt's height is fixed by an assumed volume for each oxide, which the added thickness mostly repeats.", "note": "This is one small glass. Its step scatters from glass to glass by 0.6 to 1.2 V, depending on the layer, so only the mean of many is a prediction. A state's shares are as the DFT code divides it among the atoms, and another division would give other shares.", "zero_of_the_shifts": "The blank only adds HfO₂ to HfO₂, which should shift nothing, yet its vacuum step lies 0.26 ± 0.05 V from that of the stack with no layer, for an unknown cause. So the zero of these shifts is unsure by about that much, and those from the blank were mostly more negative than the measured ones.", "r2SCAN": {"vacuum_step_hafnia_less_silica_eV": -0.503, "slab_gap_eV": 0.96, "highest_filled_state_shares": {"Si": 0.02, "O": 0.79, "Hf": 0.0, "Tc": 0.0, "Te": 0.18}, "lowest_empty_state_shares": {"Si": 0.0, "O": 0.47, "Hf": 0.03, "Tc": 0.49, "Te": 0.0}, "threshold_shift_V": -0.976, "largest_force_left_eV_per_angstrom": 0.112, "dopants": {"Tc": {"effective_coordination_number": 4.13, "oxygen_bond_angstrom": 1.739, "share_of_its_oxygens_on_Si": 0.04, "share_of_its_oxygens_on_Hf": 0.58}, "Te": {"effective_coordination_number": 3.01, "oxygen_bond_angstrom": 1.894, "share_of_its_oxygens_on_Si": 0.86, "share_of_its_oxygens_on_Hf": 0.0}}, "Si_O_Si_bridges": 42, "oxygens_on_one_Si": 12, "O_O_bonds": 0}, "structure_from_the_learned_potentials": {"cell_angstrom": [10.5, 10.5, 32.0], "elements": "Si O Si O O O O O O Si O O Si O O O Si O O O Si O O O Si O O O O O Si O Si Si Si Si Si Si O O O O O Si Si O O O Si O O Si O Si Si O O Si O Si O O O O Si O O O O O Si O O Hf O O O O O O O O Hf Hf O Hf O O Hf O O O O O O O O O Hf Hf Hf Hf Hf Hf Hf O Hf O O O O O Hf Hf Hf Hf O O O Hf O O O Hf O O O Hf O O O O O Hf Hf O O O O Hf O Hf O O Tc O O O Tc O O O O O O O O O O Tc O O O Te Tc O O Tc O Tc O O O O Te O O", "tags": "001010011000010001111111000001010000111000110110110101100110010001101110211221221112112121212112221212111221111211212211222211222212122112121221111111111111111111111111111111111", "positions_angstrom": [[4.132, 8.754, 6.027], [2.688, 8.373, 5.325], [0.016, 8.819, 12.784], [7.721, 10.191, 6.388], [0.426, 7.409, 12.09], [3.812, 10.216, 6.635], [1.936, 1.716, 6.146], [4.052, 3.071, 10.281], [3.784, 8.908, 12.366], [5.612, 3.394, 6.739], [0.353, 2.418, 8.235], [10.269, 0.332, 6.741], [8.254, 7.881, 8.563], [9.471, 3.021, 10.438], [8.756, 3.938, 7.998], [3.432, 5.638, 8.445], [9.342, 2.672, 8.829], [1.768, 1.65, 10.61], [0.562, 4.743, 11.931], [6.494, 2.281, 10.625], [3.886, 7.542, 11.51], [6.233, 4.906, 10.433], [8.828, 3.688, 12.958], [1.356, 6.198, 9.942], [0.407, 1.832, 6.697], [3.043, 1.366, 8.415], [9.001, 9.326, 8.545], [4.945, 4.82, 6.316], [0.233, 7.231, 5.647], [0.525, 10.113, 11.915], [9.237, 6.753, 6.085], [3.385, 7.878, 9.991], [8.638, 3.799, 6.371], [2.546, 6.866, 9.07], [3.883, 5.871, 6.89], [1.753, 7.31, 6.173], [1.287, 6.156, 11.558], [10.066, 3.454, 11.939], [4.06, 0.432, 10.644], [9.83, 2.774, 5.87], [2.514, 5.866, 5.995], [5.71, 3.415, 8.343], [0.327, 2.175, 12.612], [1.304, 1.029, 12.039], [7.04, 8.724, 6.169], [6.419, 8.018, 14.151], [8.962, 8.849, 13.08], [8.46, 1.379, 8.351], [5.592, 3.512, 9.939], [6.424, 2.965, 13.369], [4.424, 7.41, 6.915], [9.267, 2.873, 19.8], [5.634, 8.903, 5.365], [6.784, 6.369, 10.974], [7.693, 3.795, 14.164], [9.16, 6.843, 7.708], [8.917, 5.226, 5.658], [3.246, 1.672, 9.964], [7.705, 7.2, 9.909], [3.354, 1.25, 6.846], [6.888, 8.104, 7.691], [9.149, 3.148, 18.238], [7.098, 3.296, 6.074], [4.581, 2.198, 6.335], [8.854, 0.055, 7.501], [2.692, 0.758, 12.865], [5.396, 0.54, 12.827], [1.863, 7.658, 7.792], [3.491, 0.123, 17.697], [5.425, 7.125, 11.396], [3.97, 10.49, 12.209], [8.114, 7.74, 5.422], [9.131, 1.518, 26.62], [6.989, 8.649, 21.293], [2.625, 3.287, 21.123], [6.322, 1.516, 26.671], [9.132, 5.021, 26.618], [4.548, 6.231, 17.497], [1.392, 3.267, 24.859], [3.887, 8.517, 26.622], [7.898, 4.918, 23.018], [10.449, 4.951, 22.708], [9.089, 6.553, 22.56], [10.426, 10.265, 26.247], [8.048, 2.932, 15.459], [4.01, 3.418, 22.593], [3.882, 1.523, 26.616], [0.172, 8.178, 22.393], [7.759, 1.518, 25.148], [0.296, 9.713, 16.838], [3.923, 6.766, 24.662], [3.942, 8.033, 19.346], [9.138, 8.519, 26.621], [3.148, 1.441, 22.901], [2.641, 5.004, 22.969], [3.879, 5.021, 26.622], [6.321, 5.016, 26.672], [3.917, 3.274, 24.662], [7.025, 1.528, 20.915], [5.176, 6.768, 26.247], [2.709, 9.482, 19.198], [2.51, 5.019, 25.146], [9.417, 3.061, 22.621], [7.58, 2.276, 17.314], [3.746, 6.786, 22.456], [6.642, 3.268, 24.858], [10.429, 6.768, 26.243], [3.762, 3.182, 18.006], [7.534, 6.646, 21.194], [8.01, 8.377, 22.967], [9.002, 1.36, 20.314], [9.168, 3.266, 24.664], [6.521, 4.886, 21.333], [1.337, 5.02, 21.238], [7.759, 5.018, 25.147], [4.217, 10.061, 22.55], [9.171, 10.266, 24.663], [1.072, 5.018, 26.669], [0.096, 3.33, 20.618], [1.682, 1.423, 21.287], [1.072, 1.517, 26.675], [6.328, 8.519, 26.673], [6.645, 10.267, 24.855], [5.171, 3.268, 26.245], [2.555, 8.24, 16.575], [3.44, 0.072, 20.751], [6.647, 6.769, 24.861], [5.179, 10.266, 26.246], [1.395, 10.268, 24.859], [3.922, 10.264, 24.664], [9.133, 8.767, 20.323], [9.172, 6.769, 24.661], [0.959, 8.885, 14.173], [2.514, 8.519, 25.147], [2.508, 1.518, 25.148], [2.144, 6.85, 21.207], [6.349, 5.204, 19.177], [1.398, 6.77, 24.853], [10.19, 6.405, 20.64], [10.422, 3.266, 26.248], [7.875, 1.82, 22.884], [7.763, 8.518, 25.149], [1.078, 8.516, 26.67], [2.915, 8.589, 23.057], [0.234, 8.205, 20.638], [4.249, 10.015, 15.058], [5.16, 5.148, 22.809], [0.402, 1.75, 22.696], [2.108, 3.245, 18.316], [7.08, 10.073, 19.662], [1.101, 9.938, 20.645], [6.439, 7.822, 19.166], [8.228, 0.38, 17.315], [5.777, 1.524, 16.335], [7.787, 6.232, 12.215], [1.338, 3.266, 16.836], [4.572, 5.873, 20.598], [1.65, 1.708, 19.129], [1.741, 4.775, 19.079], [0.993, 8.457, 15.954], [6.619, 2.138, 19.003], [0.114, 7.043, 16.166], [2.845, 6.396, 12.079], [7.939, 7.096, 13.99], [7.393, 9.448, 17.97], [5.609, 2.952, 21.485], [6.004, 9.328, 17.034], [4.213, 0.752, 16.182], [7.193, 5.243, 14.565], [5.19, 6.564, 18.991], [1.135, 8.111, 19.058], [6.106, 0.007, 21.924], [8.444, 8.209, 17.581], [8.138, 3.606, 20.804], [6.924, 1.509, 12.301], [5.185, 8.187, 22.02], [3.176, 1.88, 15.523]]}, "structure_after_r2SCAN": {"cell_angstrom": [10.5, 10.5, 32.0], "elements": "Si O Si O O O O O O Si O O Si O O O Si O O O Si O O O Si O O O O O Si O Si Si Si Si Si Si O O O O O Si Si O O O Si O O Si O Si Si O O Si O Si O O O O Si O O O O O Si O O Hf O O O O O O O O Hf Hf O Hf O O Hf O O O O O O O O O Hf Hf Hf Hf Hf Hf Hf O Hf O O O O O Hf Hf Hf Hf O O O Hf O O O Hf O O O Hf O O O O O Hf Hf O O O O Hf O Hf O O Tc O O O Tc O O O O O O O O O O Tc O O O Te Tc O O Tc O Tc O O O O Te O O", "tags": "001010011000010001111111000001010000111000110110110101100110010001101110211221221112112121212112221212111221111211212211222211222212122112121221111111111111111111111111111111111", "positions_angstrom": [[4.132, 8.754, 6.027], [2.688, 8.373, 5.325], [0.004, 8.799, 12.756], [7.721, 10.191, 6.388], [0.407, 7.379, 12.079], [3.812, 10.216, 6.635], [1.936, 1.716, 6.146], [4.053, 3.068, 10.285], [3.798, 8.894, 12.352], [5.612, 3.394, 6.739], [0.353, 2.418, 8.235], [10.269, 0.332, 6.741], [8.254, 7.881, 8.563], [9.464, 3.006, 10.435], [8.756, 3.938, 7.998], [3.432, 5.638, 8.445], [9.342, 2.672, 8.829], [1.771, 1.647, 10.61], [0.577, 4.713, 11.914], [6.486, 2.263, 10.62], [3.888, 7.523, 11.506], [6.252, 4.884, 10.43], [8.823, 3.677, 12.935], [1.351, 6.2, 9.931], [0.407, 1.832, 6.697], [3.043, 1.366, 8.415], [9.001, 9.326, 8.545], [4.945, 4.82, 6.316], [0.233, 7.231, 5.647], [0.535, 10.082, 11.882], [9.237, 6.753, 6.085], [3.39, 7.873, 9.987], [8.638, 3.799, 6.371], [2.546, 6.866, 9.07], [3.883, 5.871, 6.89], [1.753, 7.31, 6.173], [1.279, 6.136, 11.547], [10.069, 3.434, 11.933], [4.06, 0.424, 10.632], [9.83, 2.774, 5.87], [2.514, 5.866, 5.995], [5.71, 3.415, 8.343], [0.31, 2.141, 12.602], [1.3, 1.005, 12.026], [7.04, 8.724, 6.169], [6.392, 7.973, 14.106], [8.956, 8.854, 13.06], [8.46, 1.379, 8.351], [5.594, 3.5, 9.938], [6.431, 2.941, 13.347], [4.424, 7.41, 6.915], [9.336, 2.773, 19.749], [5.634, 8.903, 5.365], [6.791, 6.352, 10.972], [7.688, 3.788, 14.138], [9.16, 6.843, 7.708], [8.917, 5.226, 5.658], [3.247, 1.669, 9.964], [7.694, 7.2, 9.902], [3.354, 1.25, 6.846], [6.888, 8.104, 7.691], [9.217, 3.035, 18.184], [7.098, 3.296, 6.074], [4.581, 2.198, 6.335], [8.854, 0.055, 7.501], [2.688, 0.739, 12.853], [5.382, 0.544, 12.811], [1.863, 7.658, 7.792], [3.511, 0.037, 17.641], [5.419, 7.088, 11.384], [3.966, 10.476, 12.196], [8.114, 7.74, 5.422], [9.202, 1.396, 26.568], [7.067, 8.546, 21.251], [2.71, 3.161, 21.06], [6.393, 1.394, 26.618], [9.203, 4.899, 26.566], [4.74, 6.156, 17.364], [1.463, 3.145, 24.807], [3.958, 8.395, 26.569], [7.967, 4.811, 22.959], [10.522, 4.866, 22.625], [9.156, 6.45, 22.517], [10.497, 10.143, 26.195], [8.047, 2.916, 15.425], [4.084, 3.3, 22.543], [3.953, 1.401, 26.564], [0.23, 8.061, 22.329], [7.83, 1.396, 25.096], [0.306, 9.652, 16.795], [3.994, 6.644, 24.61], [4.01, 7.886, 19.21], [9.209, 8.397, 26.569], [3.214, 1.315, 22.836], [2.716, 4.88, 22.902], [3.95, 4.899, 26.57], [6.392, 4.894, 26.62], [3.988, 3.152, 24.61], [7.08, 1.434, 20.881], [5.247, 6.646, 26.195], [2.774, 9.364, 19.165], [2.582, 4.897, 25.094], [9.482, 2.97, 22.572], [7.614, 2.227, 17.281], [3.826, 6.674, 22.399], [6.713, 3.146, 24.806], [10.5, 6.646, 26.191], [3.827, 3.042, 17.94], [7.625, 6.542, 21.128], [8.071, 8.258, 22.918], [9.059, 1.264, 20.261], [9.239, 3.144, 24.612], [6.582, 4.798, 21.28], [1.433, 4.895, 21.174], [7.83, 4.896, 25.095], [4.296, 9.93, 22.514], [9.242, 10.144, 24.611], [1.144, 4.896, 26.617], [0.173, 3.221, 20.553], [1.747, 1.302, 21.256], [1.143, 1.395, 26.622], [6.399, 8.397, 26.621], [6.716, 10.145, 24.803], [5.243, 3.146, 26.193], [2.564, 8.159, 16.471], [3.532, -0.082, 20.697], [6.718, 6.647, 24.809], [5.25, 10.144, 26.194], [1.466, 10.146, 24.807], [3.993, 10.142, 24.612], [9.186, 8.651, 20.263], [9.243, 6.647, 24.609], [0.964, 8.862, 14.139], [2.586, 8.397, 25.095], [2.579, 1.396, 25.096], [2.233, 6.719, 21.133], [6.409, 5.095, 19.082], [1.469, 6.648, 24.801], [10.27, 6.296, 20.532], [10.493, 3.144, 26.195], [7.942, 1.734, 22.816], [7.835, 8.396, 25.096], [1.15, 8.394, 26.618], [2.996, 8.466, 22.996], [0.278, 8.069, 20.572], [4.283, 9.927, 15.007], [5.23, 5.033, 22.756], [0.47, 1.661, 22.646], [2.174, 3.113, 18.262], [7.147, 9.987, 19.595], [1.184, 9.805, 20.623], [6.549, 7.733, 19.105], [8.24, 0.306, 17.245], [5.815, 1.412, 16.298], [7.799, 6.229, 12.204], [1.388, 3.115, 16.793], [4.692, 5.788, 20.542], [1.721, 1.584, 19.087], [1.83, 4.654, 19.017], [0.988, 8.394, 15.905], [6.661, 2.048, 18.95], [0.106, 6.98, 16.09], [2.836, 6.384, 12.062], [7.924, 7.081, 13.985], [7.42, 9.375, 17.903], [5.683, 2.861, 21.429], [5.994, 9.269, 17.022], [4.244, 0.662, 16.13], [7.19, 5.235, 14.529], [5.296, 6.481, 18.895], [1.192, 8.032, 18.996], [6.185, -0.099, 21.878], [8.449, 8.131, 17.47], [8.21, 3.521, 20.738], [6.911, 1.49, 12.286], [5.26, 8.08, 21.949], [3.223, 1.803, 15.471]]}, "run_times": ["melt and quench of 2 cells with the learned potential PET-MAD, 64 runs (177 atoms): 2,347 to 5,969 s each on 4 vCPUs (AMD EPYC, Intel Xeon).", "r²SCAN relaxation, 125 runs (177 atoms): 145 to 1,381 s each on 16 vCPUs (AMD EPYC, Intel Xeon).", "HSE06 single point, 3 runs (177 atoms): 746 to 1,164 s each on 16 vCPUs (AMD EPYC)."]}